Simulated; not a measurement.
{"formula": "Ti3AlC4", "space_group": "Pm-3m", "property": "core-level binding energy in X-ray photoemission", "of": {"line": "Ti 2p3/2"}, "method": {"name": "HSE06 without the valence electrons' spin–orbit coupling, with a core electron lifted to the Fermi level on one atom in a supercell of 64 atoms, and the valence electrons relaxed (ΔSCF)", "program": "dft", "known_error": "In our tests without moments, this calculation in HSE06 missed 25 measured lines of B to Ti by 0.45 eV on average, mostly on the low side."}, "notes": ["The energies are the calculation's own, with no measured line to set their scale. In the supercell, the DFT code's search for a lower state of the electrons was off. Satellites, vibrations and surfaces are left out."], "structure": {"cell": {"a": 4.314}, "sites": [["Ti", "3c", 0, 0.5, 0.5], ["Al", "1a", 0, 0, 0], ["C", "1b", 0.5, 0.5, 0.5], ["C", "3d", 0.5, 0, 0]], "relaxed_in": "r²SCAN", "starting_structure": "an ordered model of a disordered alloy, made by putting other elements into a structure from the Materials Project or the Crystallography Open Database and relaxing it with the learned potential PET-OMat"}, "values": {"binding_energy_from_the_fermi_level_eV": 453.98, "counted_from": "the Fermi level"}, "ground_state": {"method": "r²SCAN", "program": "dft", "energy_above_hull_meV_per_atom": 233, "magnetic_order": "none"}, "notes_on_the_results": {"notes": ["The same calculation in plain r²SCAN gives 456.57 eV. Part of that difference is the core's own, and alike in all of the element's crystals."]}, "run_times": {"this_property": ["HSE06 single point (8 atoms, 432 k-points): 31 s on 16 vCPUs (AMD EPYC).", "HSE06 ΔSCF core-level binding energy from a ground state and a spin-polarised core-hole run (64 atoms, 54 k-points): 27 min on 32 vCPUs (AMD EPYC).", "r²SCAN single point (8 atoms, 432 k-points): 6 s on 4 vCPUs (AMD EPYC).", "r²SCAN ΔSCF core-level binding energy from a ground state and a spin-polarised core-hole run (64 atoms, 54 k-points): 59 s on 16 vCPUs (AMD EPYC).", "Together these used 15 vCPU-hours."]}}